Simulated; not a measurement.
{"formula": "Tl5Te2Cl", "space_group": "I4/mcm", "property": "spin–orbit splittings at the band edges", "method": {"name": "r²SCAN with spin–orbit coupling", "program": "dft", "known_error": "In our tests on 11 semiconductors with no atom heavier than tellurium, r²SCAN's split-off energies were typically 5% under the measured ones (in Carrier and Wei, arXiv:cond-mat/0403409), while its gaps are usually too narrow, and its spin splittings have had only one test against measurement (Sakano et al., arXiv:1205.3005)."}, "notes": ["The bands, and so the gap, were made self-consistent with spin–orbit coupling, with no atom moved.", "The crystal has an inversion, which with time reversal keeps every level twofold, so no band's spins are split.", "Coordinates of k are in the reciprocal axes of the conventional cell.", "The remaining notes are on the crystal's structure and ground state.", "The ground state's two gaps alone don't show whether spin–orbit coupling has inverted the bands."], "caution": "Some of these results are doubtful; see the notes after them.", "values": {"r²SCAN_gap_without_the_coupling_eV": 0.17, "r²SCAN_gap_with_the_coupling_eV": 0.07, "valence_top_at": "Γ", "conduction_bottom_at": "near k = (0.02, 0.02, 0)", "valence_spin_splitting_meV": 0, "valence_spin_splitting_coefficient_α_eV_Å": 0, "conduction_spin_splitting_meV": 0, "conduction_spin_splitting_coefficient_α_eV_Å": 0}, "structure": {"cell": {"a": 8.999, "c": 12.658}, "sites": [["Tl", "4c", 0, 0, 0], ["Tl", "16l", 0.1487, 0.6487, 0.1564], ["Te", "8h", 0.3448, 0.8448, 0], ["Cl", "4a", 0, 0, 0.25]], "relaxed_in": "r²SCAN+rVV10", "starting_structure": "a calculated one from the Materials Cloud three-dimensional crystals database, as copied in the data set Massive Atomic Diversity"}, "ground_state": {"method": "r²SCAN+rVV10", "program": "dft", "energy_above_hull_meV_per_atom": 8, "magnetic_order": "none"}, "notes_on_the_results": {"notes": ["In so narrow a gap the coupling may have inverted the bands, which this calculation doesn't check.", "Without the coupling, neither edge is a threefold level that lies clear of the other bands, so no split-off energy is given.", "The remaining notes are on the crystal's structure and ground state.", "Another structure of this formula, one built by analogy with a form of Tl₅Se₂Cl, in space group P4/ncc, lies 6 meV per atom below the crystal.", "In r²SCAN+rVV10, a gap as narrow as this crystal's is often half the real one, or less."]}, "run_times": {"this_property": ["r²SCAN single point, 2 runs (16 atoms): 11 s (16 k-points) and 16 s (75 k-points) on 4 vCPUs (AMD EPYC).", "r²SCAN single point with band energies (16 atoms, 75 k-points, bands at 34 k-points): 12 s on 16 vCPUs (AMD EPYC).", "r²SCAN single point with band energies (16 atoms, 75 k-points, bands at 3 k-points): 17 s on 4 vCPUs (AMD EPYC).", "r²SCAN+SOC single point with band energies (16 atoms, 3×3×3 k-mesh, with a search for the band edges over many further k-points): 17 s on 16 vCPUs (AMD EPYC).", "Together these used 11 vCPU-minutes."]}}